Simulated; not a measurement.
{"molecule": "GaH2(NMe2)", "what": "The cross section and rate for the ionisation of (dimethylamido)dihydridogallium by electrons, with its polarisability, in the gas", "formula": "C2H8GaN", "ligands": {"NMe2": "dimethylamido"}, "about": "Each species is calculated as one molecule in vacuum, in its lowest form found. Molecules are chosen to fill series, and some have never been made.", "series": ["The ions of MH2(NMe2), in the gas", "The ions of Ga(NMe2)X2, in the gas", "The ions of GaH2X, in the gas", "The ions of GaHₙ(NMe2), in the gas", "The ions of GaH₃₋ₙ(NMe2)ₙ, in the gas"], "method": {"structure": "The lowest form found of the neutral, a singlet, from starts that the learned potential OrbMol-v2 proposed. It was relaxed in ωB97X-D3(BJ), in PySCF.", "cross_section": "The binary-encounter-Bethe (BEB) model of Kim and Rudd (Phys. Rev. A 50, 3954), a formula with no fitted constant, on the binding and kinetic energies of Hartree–Fock orbitals from PySCF 2.15.1. Those are in def2-TZVP. The level with the largest share (100%) of the orbital that ωB97X-D3(BJ)'s ion lacks is moved to ωB97M-V's vertical ionisation energy, as is any that lies above that, and the others keep Hartree–Fock's energies, which are often too deep. The rates depend strongly on those levels, so they're rougher than the peak. It's the total over all the ions that a collision gives, but leaves out excitation followed by autoionisation. Orbitals of like energies are listed together. Atoms beyond Ne have that basis uncontracted, and SBKJC core potentials, after Huo and Kim (Chem. Phys. Lett. 319, 576). Ionisation from those cores is left out.", "on_G₀W₀'s_levels": "The same sum, on ωB97X-D3(BJ)'s orbitals in that basis, with their binding energies from PySCF's G₀W₀ (density-fitted, by analytic continuation), and with no level moved. Each estimates a band of the photoelectron spectrum, without spin–orbit coupling, though beyond about 20 eV a real band often breaks up into satellites. Levels that DFT puts deeper than 40 eV only keep DFT's energies, and are marked so. A level's make-up is Löwdin's, in the free atoms' orbitals.", "dipole_and_polarisability": "ωB97M-V without its VV10 term, in PySCF, with all electrons in x2c-TZVPPall and diffuse functions. The polarisability is the electronic part alone, from the dipole in small static fields."}, "checks_against_measurements": ["On 13 measured peak cross sections of main-group molecules (etchants, CO2 and halides of Si, Ga, Ge and Sn), BEB on Hartree–Fock's levels is off by a mean of 1.54 Å² (20.6%), and it misses the limits that were set beforehand (20% in values, 50% in their differences, and 85% of those with the right sign). Its mean signed error is -9.8%, and its largest is 3.71 Å². Its differences between related molecules are 38% off, and 10 of the 11 that are clearly not zero have the right sign. On those 13, BEB on G₀W₀'s levels is off by 22.7%, and misses the limits too. On 7 more (alcohols, oxides of nitrogen and C2H2), which are too few to judge, the two are off by 12.5% and 20.6%, or 16.1% and 19.5% with a rough value for SiMe4.", "The rates, and the cross sections away from the peak, aren't checked.", "On 240 measured photoelectron bands up to 20 eV, of 50 small closed-shell molecules with no metal (matched in order), G₀W₀ is off by a mean of 0.24 eV (1.6%) and at most 1.0 eV, which passes the limit of 3% that was set beforehand. On 58 measured first bands of closed shells, many with heavy atoms, G₀W₀ is off by a mean of 0.15 eV (1.3%) and at most 0.5 eV, which passes the limit of 3% that was set beforehand. Radicals' aren't checked.", "On 16 measured polarisabilities (of hydrides, halides, three metallocenes and OsO4), ωB97M-V is off by a mean of 0.31 Å³ (3.6%), which passes the limit of 6% that was set beforehand, as do its trends. It had no case like this one, so this counts as unchecked."], "vertical_ionisation_energy_eV": {"ωB97M-V": 8.3, "PBE0-D3(BJ)": 8.18, "r²SCAN-D4": 8.15, "B2GP-PLYP-D3(BJ)": 8.33, "CCSD(T)": 8.42}, "Hartree–Fock_orbitals_[binding_eV,kinetic_eV,electrons]": [[9.3, 40.7, 2, "moved to the ionisation energy"], [11.6, 21.9, 2], [12.2, 40.6, 2], [13.8, 34.2, 2], [14.5, 27.5, 2], [15.0, 22.8, 2], [16.2, 34.1, 2], [16.7, 26.6, 2], [17.7, 28.5, 2], [22.5, 42.9, 2], [25.7, 37.7, 2], [31.0, 243.3, 2], [31.5, 349.7, 8], [32.6, 151.7, 2], [122.7, 166.8, 6], [178.7, 88.6, 2], [305.9, 436.0, 4], [422.7, 601.9, 2]], "BEB_cross_section_Å²": {"10 eV": 0.305, "12 eV": 0.701, "15 eV": 1.77, "20 eV": 4.27, "30 eV": 7.88, "50 eV": 10.9, "70 eV": 11.5, "100 eV": 11.3, "200 eV": 9.08, "500 eV": 5.51, "1000 eV": 3.43}, "its_peak": {"eV": 74, "Å²": 11.5}, "BEB_rate_coefficient_for_Maxwellian_electrons_m³_per_s": {"kT = 2 eV": {"value": 4.1e-16, "with_the_methods'_highest_and_lowest_ionisation_energies": [3.9e-16, 4.5e-16]}, "kT = 3 eV": {"value": 2.8e-15, "with_the_methods'_highest_and_lowest_ionisation_energies": [2.7e-15, 2.9e-15]}, "kT = 5 eV": {"value": 1.6e-14, "with_the_methods'_highest_and_lowest_ionisation_energies": [1.6e-14, 1.7e-14]}, "kT = 10 eV": {"value": 8.1e-14, "with_the_methods'_highest_and_lowest_ionisation_energies": [8e-14, 8.2e-14]}}, "on_G₀W₀'s_levels": {"G₀W₀_levels_[binding_eV,kinetic_eV,electrons,make-up]": [[8.6, 41.8, 2, "67% N 2p"], [11.1, 24.4, 2, "62% H 1s, 32% Ga 4p"], [11.5, 44.5, 2, "37% N 2p, 28% H 1s"], [13.2, 34.5, 2, "52% C 2p, 32% H 1s"], [13.9, 28.2, 2, "59% C 2p, 38% H 1s"], [14.3, 24.8, 2, "41% H 1s, 27% C 2p"], [15.2, 35.7, 2, "47% C 2p, 28% N 2p"], [15.5, 27.1, 2, "52% C 2p, 25% H 1s"], [16.5, 29.5, 2, "29% C 2p, 25% N 2p"], [20.2, 48.7, 2, "30% H 1s, 22% C 2s"], [22.9, 42.3, 2, "47% C 2s, 32% H 1s"], [25.9, 346.0, 10, "97% Ga 3d"], [27.6, 60.5, 2, "43% N 2s, 23% C 2s"], [104.9, 165.6, 6, "100% Ga 3p", "DFT's"], [155.7, 87.9, 2, "99% Ga 3s", "DFT's"], [279.9, 435.5, 4, "99% C 1s", "DFT's"], [391.8, 601.4, 2, "100% N 1s", "DFT's"]], "BEB_cross_section_Å²": {"10 eV": 0.229, "12 eV": 0.693, "15 eV": 1.93, "20 eV": 4.71, "30 eV": 8.63, "50 eV": 11.8, "70 eV": 12.5, "100 eV": 12.2, "200 eV": 9.85, "500 eV": 6.0, "1000 eV": 3.74}, "its_peak": {"eV": 74, "Å²": 12.5}, "BEB_rate_coefficient_for_Maxwellian_electrons_m³_per_s": {"kT = 2 eV": 3.9e-16, "kT = 3 eV": 2.9e-15, "kT = 5 eV": 1.7e-14, "kT = 10 eV": 8.8e-14}, "agreement": "Its first level, at 8.58 eV, is 3% above ωB97M-V's vertical ionisation energy. Its peak is 8% above that on Hartree–Fock's levels, and its rate at kT = 3 eV is 3% above theirs."}, "in_ωB97M-V": {"dipole_moment_D": 0.65, "mean_polarisability_Å³": 9.99}, "atoms_in_ωB97X-D3(BJ)_Å": "Ga 0.000 0.000 0.000; H 0.432 -0.304 -1.467; H -1.457 0.146 0.537; C 1.108 0.493 2.614; N 1.336 0.213 1.211; C 2.741 0.120 0.876; H 0.038 0.560 2.822; H 1.573 1.442 2.916; H 1.530 -0.296 3.252; H 2.868 -0.095 -0.187; H 3.268 1.060 1.098; H 3.239 -0.677 1.447", "run_times": ["ωB97X-D3(BJ) relaxations of a neutral species, with its vibrations, and its single points in four functionals and with spin–orbit coupling, and its ions at that structure, its Hartree–Fock orbitals and its dipole in small fields, in PySCF (12 atoms): 972 s on 4 vCPUs (AMD EPYC).", "ωB97X-D3(BJ) single points of a neutral and its cation, with the neutral's Hartree–Fock orbitals and G0W0 levels, in PySCF (12 atoms): 73 s on 4 vCPUs (AMD EPYC)."]}